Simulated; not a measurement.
{"formula": "CaGa2VO6", "space_group": "C2/c", "property": "magnetic ground state among collinear orders", "method": {"name": "r²SCAN+U (U = 1 eV on V)", "program": "dft", "known_error": "On oxides and halides with a U in our tests, it told rightly whether a magnet has a net moment or is an antiferromagnet in 158 of 184, missed measured ordered moments by 0.3 μB on average, and gave an order to 10 of 11 that really have none. Its competing phases and elements may have used any of our builds. Put on one zero, their energies agreed within 0.13 meV per atom in nine of ten, but about one magnetic run in fifty ended in another state."}, "notes": ["The moments are spins alone, and a site's is that within a sphere whose radius is about 0.4 of its atom's shortest bond.", "A U can give moments to a compound with one d electron that really has none, as it does the metal SrVO₃, and VO₂, whose ions really pair."], "caution": "Some of these results are doubtful; see the notes after them.", "structure": {"cell": {"a": 8.958, "b": 10.802, "c": 5.975, "beta": 115.71}, "sites": [["Ca", "4e", 0, 0.1016, 0.25], ["Ga", "8f", 0.1342, 0.4226, 0.1726], ["V", "4e", 0, 0.8031, 0.25], ["O", "8f", 0.1016, 0.2571, 0.0553], ["O", "8f", 0.1206, 0.4402, 0.4748], ["O", "8f", 0.1272, 0.0826, 0.6885]], "relaxed_in": "r²SCAN+U (U = 1 eV on V)", "starting_structure": "a calculated one from the Alexandria database"}, "values": {"magnetic_order": "antiferromagnetic", "kind_of_order_is_decided_in_this_method": false, "net_moment_μB_per_formula_unit": 0.0, "site_moments_μB": {"V": [0.74, -0.74]}, "list_of_orders": [{"order": "the ground state's order (spins opposed in all of the V–V pairs at 4.32 Å, none at 5.20 Å and all at 7.02 Å)", "energy_meV_per_magnetic_atom": -0.4}, {"order": "spins opposed in all of the V–V pairs at 4.32 Å, half at 5.20 Å and half at 7.02 Å", "energy_meV_per_magnetic_atom": -0.2}, {"order": "spins opposed in half of the V–V pairs at 4.32 Å, none at 5.20 Å and half at 7.02 Å", "energy_meV_per_magnetic_atom": -0.2}, {"order": "spins opposed in all of the V–V pairs at 4.32 Å, all at 5.20 Å and none at 7.02 Å", "energy_meV_per_magnetic_atom": -0.1}, {"order": "parallel spins", "energy_meV_per_magnetic_atom": 0}]}, "ground_state": {"method": "r²SCAN+U", "program": "dft", "energy_above_hull_meV_per_atom": 89}, "notes_on_the_results": {"notes": ["By their coarse meshes of k-points, the list's energies can be several meV off.", "The lowest orders that were compared lie within 1 meV per magnetic atom of each other, so in this method the crystal would order only below about 10 K, if at all, unless other pairs of spins couple more strongly.", "The magnetic order is undecided, since the lowest states are too close to rank with confidence. One of them has a net moment of 1.0 μB per formula unit, and the values are for another. Spins are opposed in all of the V–V pairs at 4.32 Å and in none at 5.20 Å. The spins form alternating (100) layers, 4.0 Å apart.", "This is the lowest state found from 11 collinear starts. The list's distances and energies, per V, are from rougher runs with fewer k-points, on the structure relaxed from parallel spins. With the full k-points, and relaxed only where that promised a gain, this state lies 0.4 meV per V below parallel spins. Relaxing this order promised next to no gain, so its structure is the one to which the parallel start relaxed. The gap depends on the order: in r²SCAN+U and on the same k-points, another state, with a net moment of 1.0 μB per formula unit, has a gap that is 0.16 eV narrower. The list leaves out further states, from 0.0 up.", "The electrons with a U may settle in several states, and this is the lowest that a search found in this cell."]}}